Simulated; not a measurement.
{"formula": "Sr2FeRhO6", "space_group": "R-3", "property": "magnetic moments under pressure", "method": {"name": "r²SCAN+U (U = 2.5 eV on Fe), from cells of slightly less and more volume with the shape and atoms relaxed, at 0 K", "program": "dft", "known_error": "In our tests of r²SCAN on three strongly magnetic metals, the net moment's fall with pressure was within 12% of the measured one in two of them, but three times too small in YFe₂, and in 29 crystals whose d ln m/d ln V was 1 or more, another meta-GGA found no magnetic order in half, and typically differed by a factor of two in the rest."}, "notes": ["The remaining notes are on the crystal's structure and ground state.", "r²SCAN+U can choose the wrong magnetic order, or give one to a crystal that really has none."], "caution": "Some of these results are doubtful; see the notes after them.", "values": {"log_moment_slope_with_log_volume": 0.02, "hydrostatic_bulk_modulus_GPa": 171}, "structure": {"cell": {"a": 5.559, "c": 13.509}, "sites": [["Sr", "6c", 0, 0, 0.25], ["Fe", "3a", 0, 0, 0], ["Rh", "3b", 0, 0, 0.5], ["O", "18f", 0.0034, 0.4672, 0.2494]], "relaxed_in": "r²SCAN+U (U = 2.5 eV on Fe)", "starting_structure": "a calculated one, made by putting other elements into a structure from the Materials Project or the Crystallography Open Database and relaxing it with the learned potential PET-OMat"}, "ground_state": {"method": "r²SCAN+U", "program": "dft", "energy_above_hull_meV_per_atom": 0, "magnetic_order": "ferromagnetic"}, "notes_on_the_results": {"notes": ["With 2% less and more volume (steps of 0.02 in ln V), and the shape and atoms relaxed, in the same magnetic order, the pressure changes by +3.56 and −3.26 GPa, which is a bulk modulus of 171 GPa. Each 1% of volume changes a by 0.32% and c by 0.37%.", "The integral of the spin density's size, which is 0.71 μB per atom, changes by −0.04% when squeezed and by +0.05% when stretched, so d ln m/d ln V is 0.02. The net moment doesn't change.", "Its elastic constants didn't settle whether the structure is mechanically stable, and these results are for it with its symmetry kept.", "The remaining notes are on the crystal's structure and ground state.", "The Rh ions lie on a symmetry axis and, by a rough count from the net moment, may have their d level partly filled. Uniform strains that split it led to no clearly lower state, but no run started from a Jahn–Teller distortion that alternates from ion to ion. So r²SCAN+U could have missed a gap that needs such a distortion, or an order of the orbitals or charges.", "The crystal comes out as a metal with its U, which suits insulators: a U favours moments, and an order of charges or orbitals that would open a gap can be missed.", "The ground state leaves out spin–orbit coupling, which is strong on Rh, and can change or remove the moments, and with them the order and any gap."]}, "run_times": {"this_property": ["r²SCAN+U relaxation in a fixed cell, 5 runs (10 atoms, 9×9×9 k-mesh, spin-polarised): from 17 s (2 steps) to 43 s (4 steps) on 16 vCPUs (AMD EPYC), summing to 2.2 min."]}}